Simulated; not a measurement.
{"material": "amorphous Sr₀.₈Si₀.₂O₁.₂ on 4H-SiC", "family": "amorphous insulators on GaN and silicon carbide", "design": {"channel": "4H-SiC", "host": "Sr", "guest": "Si", "share": 0.2, "nitrogen": 0}, "what": "one cell of amorphous Sr₀.₈Si₀.₂O₁.₂", "formula": "Sr36O54Si9", "method": "Quenched from the melt with the learned potential PET-MAD, which also gave the vibrations, and relaxed with its cell in r²SCAN (our DFT code). The gap with vibrations is from one snapshot, so its difference from the gap at rest is noisy. A gap is at Γ. It passes over one filled level for every 20 anions, and up to as many empty ones that are spread over fewer than ten atoms. Our DFT code is version 0.2.0, and VASP is version 6.6.1, in our patched build r10. PET-MAD gives forces in two ways, as the gradient of its energy and by a quicker direct prediction, which needn't agree with it. This cell was quenched with the gradient, and the glasses in the method's own check against measurements with the direct forces. The optical permittivity is from r²SCAN in VASP.", "check_against_measurements": {"summary": "Barriers for holes were compared with 18 photoemission values from three groups, mostly of simple oxides on GaN. A change of insulator within one group's values was 0.63 eV off, against 1.03 eV for predicting no change, but among the metal oxides alone it was hardly better than predicting no change. Barriers for electrons failed the same check (1.6 eV off, no better than no change), and oxynitrides, the interface's own dipole and the other properties are unchecked.", "properties": {"barrier for holes": {"bar": "missed, with an error in a change of 0.63 eV, where 0.5 was allowed and predicting no change gives 1.03", "least_change_taken_as_resolved": "0.65 eV"}}, "failed": {"barrier for electrons": "an error in a change of 1.63 eV, against a bar of 0.50 and 1.60 for predicting no change"}}, "known_limit": "Against 12 measured cases on GaN and SiC, ten of this method's conduction edges were within about 0.8 eV, as often high as low. MgO's was about 3 eV too low, and that of an oxide of Al and Ti 1.5 eV too high. So a change in the barrier for electrons between insulators was no better than predicting none.", "caveats": ["By our own rule, a cell is partly crystallised if its cations' strongest Bragg peak is over half a perfect crystal's. Glassy ones have 0.15 to 0.4 of it, and some lie between.", "The hybrid's gaps of these glasses can miss those of real films by about 2 eV either way. Silica's is 9.9 eV against a measured 8.9 (Afanas'ev and Stesmans, 2000), and MgO's barriers on GaN are 2.3 eV for holes and 0.1 for electrons, against a measured 1.2 and 2.8 (Supardan and colleagues, 2019)."], "quench_ps": 13.8, "partly_crystallised": false, "density_g_cm3": 4.025, "optical_permittivity_zz": 2.927, "gap_ev": {"r2scan": 3.273, "hse06": 4.242, "dielectric_dependent_pbe0": 5.768, "dielectric_dependent_pbe0_with_vibrations": 5.6}, "cations": {"Si": {"anions_around": 4.0, "median_bond_angstrom": 1.637}, "Sr": {"anions_around": 5.806, "median_bond_angstrom": 2.551}}, "largest_force_left_ev_angstrom": 0.039, "structure_from_learned_potential": {"lattice_angstrom": [[12.122, 0.0, 0.0], [0.0, 12.122, 0.0], [0.0, 0.0, 12.122]], "sites_fractional": [["Si", 0.1295, 0.4801, 0.208], ["Si", 0.2897, 0.8711, 0.1648], ["Si", 0.8306, 0.5064, 0.9634], ["Sr", 0.7539, 0.9139, 0.4215], ["Sr", 0.9794, 0.8039, 0.0052], ["O", 0.3945, 0.8591, 0.7556], ["O", 0.1281, 0.7318, 0.9076], ["Sr", 0.9945, 0.2311, 0.371], ["O", 0.6359, 0.8094, 0.969], ["O", 0.1402, 0.9437, 0.6884], ["O", 0.1003, 0.2306, 0.8656], ["O", 0.2528, 0.4656, 0.2628], ["O", 0.75, 0.3152, 0.6511], ["Sr", 0.5239, 0.5127, 0.8541], ["O", 0.9062, 0.6903, 0.6985], ["O", 0.9393, 0.1269, 0.1278], ["O", 0.3374, 0.237, 0.6101], ["O", 0.605, 0.0973, 0.1156], ["Sr", 0.4572, 0.7688, 0.9196], ["O", 0.9352, 0.1042, 0.7011], ["Sr", 0.4437, 0.1294, 0.9925], ["O", 0.6989, 0.6186, 0.2684], ["Si", 0.6324, 0.0489, 0.2378], ["O", 0.1533, 0.475, 0.0734], ["Sr", 0.0192, 0.3364, 0.0315], ["O", 0.153, 0.8709, 0.1564], ["Sr", 0.7547, 0.7335, 0.8284], ["Sr", 0.9471, 0.0798, 0.9056], ["O", 0.9704, 0.0163, 0.3147], ["O", 0.4182, 0.947, 0.512], ["Sr", 0.9436, 0.8945, 0.6827], ["O", 0.9338, 0.4566, 0.8899], ["O", 0.1375, 0.5011, 0.4966], ["Sr", 0.5511, 0.815, 0.6236], ["O", 0.2901, 0.1262, 0.8427], ["Sr", 0.7739, 0.5166, 0.6708], ["Sr", 0.3875, 0.0964, 0.393], ["Sr", 0.1566, 0.0817, 0.1874], ["O", 0.5506, 0.1944, 0.6043], ["O", 0.3329, 0.9786, 0.2334], ["Sr", 0.223, 0.8991, 0.8617], ["O", 0.5825, 0.1208, 0.3374], ["O", 0.1119, 0.7659, 0.4646], ["Sr", 0.4273, 0.0515, 0.6989], ["Sr", 0.3049, 0.3354, 0.7934], ["Sr", 0.0496, 0.5893, 0.7981], ["Sr", 0.7177, 0.7647, 0.1372], ["O", 0.77, 0.068, 0.2515], ["Sr", 0.2572, 0.3443, 0.4292], ["O", 0.7492, 0.553, 0.4712], ["O", 0.8504, 0.6386, 0.9927], ["Sr", 0.7612, 0.2462, 0.1247], ["O", 0.076, 0.6008, 0.2396], ["O", 0.4756, 0.3899, 0.6912], ["O", 0.3227, 0.756, 0.2282], ["O", 0.7908, 0.1969, 0.9172], ["O", 0.8758, 0.9067, 0.1489], ["Sr", 0.6744, 0.291, 0.4524], ["Sr", 0.0262, 0.8126, 0.3], ["Sr", 0.2291, 0.663, 0.0583], ["O", 0.0791, 0.2979, 0.5525], ["O", 0.966, 0.4692, 0.6289], ["O", 0.5691, 0.0863, 0.8375], ["O", 0.2029, 0.1788, 0.352], ["O", 0.3876, 0.5782, 0.975], ["Si", 0.0889, 0.4255, 0.5961], ["Sr", 0.7307, 0.1, 0.6846], ["Sr", 0.8637, 0.4892, 0.2632], ["Sr", 0.2398, 0.6358, 0.3823], ["O", 0.8135, 0.3099, 0.316], ["O", 0.1617, 0.4365, 0.7085], ["O", 0.7199, 0.4939, 0.8863], ["Sr", 0.9707, 0.6398, 0.5169], ["O", 0.8439, 0.7344, 0.3813], ["O", 0.1338, 0.0437, 0.9761], ["O", 0.2425, 0.2234, 0.0361], ["O", 0.6199, 0.9162, 0.2533], ["O", 0.3375, 0.8686, 0.0386], ["Sr", 0.3498, 0.408, 0.079], ["Si", 0.1916, 0.155, 0.9316], ["Si", 0.7275, 0.6605, 0.3921], ["Sr", 0.6964, 0.9955, 0.9559], ["O", 0.7323, 0.9229, 0.6108], ["O", 0.0439, 0.3809, 0.2372], ["O", 0.4693, 0.3559, 0.4756], ["O", 0.5997, 0.6388, 0.7117], ["O", 0.633, 0.7413, 0.4432], ["O", 0.8684, 0.9026, 0.8747], ["Sr", 0.2662, 0.8312, 0.5839], ["Si", 0.8925, 0.0272, 0.2063], ["O", 0.8305, 0.4307, 0.0757], ["Si", 0.4609, 0.2935, 0.5957], ["Sr", 0.6319, 0.2811, 0.826], ["Sr", 0.4652, 0.8214, 0.3549], ["Sr", 0.1318, 0.1318, 0.6607], ["Sr", 0.5208, 0.555, 0.5421], ["Sr", 0.9231, 0.3006, 0.7441], ["O", 0.4658, 0.324, 0.9397], ["O", 0.3941, 0.6886, 0.4952]]}, "structure_after_r2scan": {"lattice_angstrom": [[12.025, -0.289, -0.108], [-0.289, 12.231, 0.024], [-0.108, 0.024, 11.987]], "sites_fractional": [["Si", 0.1324, 0.4744, 0.2044], ["Si", 0.2901, 0.875, 0.1618], ["Si", 0.8342, 0.512, 0.9671], ["Sr", 0.7616, 0.899, 0.415], ["Sr", 0.9839, 0.8123, 0.0049], ["O", 0.3935, 0.8631, 0.756], ["O", 0.1299, 0.7363, 0.9084], ["Sr", 0.9884, 0.2279, 0.3675], ["O", 0.6335, 0.8006, 0.9666], ["O", 0.1373, 0.9476, 0.6842], ["O", 0.1086, 0.2326, 0.8697], ["O", 0.256, 0.4666, 0.2637], ["O", 0.7507, 0.3154, 0.6576], ["Sr", 0.5255, 0.5138, 0.8583], ["O", 0.9066, 0.6914, 0.6977], ["O", 0.9438, 0.1249, 0.1389], ["O", 0.3328, 0.2384, 0.6137], ["O", 0.6169, 0.0883, 0.1092], ["Sr", 0.4485, 0.7668, 0.9196], ["O", 0.9307, 0.1072, 0.7003], ["Sr", 0.448, 0.1304, 0.9968], ["O", 0.6883, 0.5992, 0.263], ["Si", 0.6345, 0.0466, 0.2377], ["O", 0.1568, 0.4663, 0.0698], ["Sr", 0.0087, 0.3323, 0.0271], ["O", 0.1522, 0.8698, 0.1506], ["Sr", 0.7547, 0.7274, 0.8308], ["Sr", 0.9459, 0.0823, 0.904], ["O", 0.9687, 0.0011, 0.3214], ["O", 0.4196, 0.9508, 0.5152], ["Sr", 0.9356, 0.8984, 0.6819], ["O", 0.9363, 0.4684, 0.8919], ["O", 0.1351, 0.5034, 0.4929], ["Sr", 0.5468, 0.8153, 0.6231], ["O", 0.292, 0.1253, 0.8461], ["Sr", 0.7733, 0.5155, 0.6749], ["Sr", 0.3921, 0.1026, 0.3988], ["Sr", 0.1585, 0.0806, 0.1918], ["O", 0.5435, 0.1966, 0.5902], ["O", 0.3333, 0.98, 0.2372], ["Sr", 0.2232, 0.9061, 0.8607], ["O", 0.579, 0.1259, 0.3248], ["O", 0.1129, 0.7616, 0.459], ["Sr", 0.4264, 0.055, 0.7003], ["Sr", 0.3054, 0.3361, 0.7968], ["Sr", 0.0568, 0.5936, 0.794], ["Sr", 0.7112, 0.7544, 0.1391], ["O", 0.7737, 0.0662, 0.2626], ["Sr", 0.2524, 0.3452, 0.43], ["O", 0.7298, 0.5409, 0.4736], ["O", 0.852, 0.6424, 0.0039], ["Sr", 0.7644, 0.2452, 0.1324], ["O", 0.0804, 0.5939, 0.2308], ["O", 0.4833, 0.3872, 0.6935], ["O", 0.3219, 0.7597, 0.2231], ["O", 0.8152, 0.2183, 0.9267], ["O", 0.8662, 0.907, 0.146], ["Sr", 0.6756, 0.3125, 0.4536], ["Sr", 0.0265, 0.8067, 0.2947], ["Sr", 0.226, 0.6584, 0.059], ["O", 0.0714, 0.3014, 0.5518], ["O", 0.9667, 0.4718, 0.6301], ["O", 0.5799, 0.0906, 0.8333], ["O", 0.1993, 0.175, 0.3609], ["O", 0.3835, 0.5756, 0.9728], ["Si", 0.0874, 0.4283, 0.5945], ["Sr", 0.724, 0.1041, 0.6679], ["Sr", 0.8713, 0.4939, 0.2602], ["Sr", 0.2402, 0.6364, 0.3803], ["O", 0.8156, 0.3155, 0.3191], ["O", 0.1652, 0.4387, 0.7071], ["O", 0.7228, 0.5009, 0.8858], ["Sr", 0.9696, 0.6388, 0.5175], ["O", 0.8414, 0.7142, 0.3735], ["O", 0.1288, 0.0422, 0.9754], ["O", 0.2537, 0.2149, 0.0439], ["O", 0.6187, 0.915, 0.2559], ["O", 0.3417, 0.88, 0.0365], ["Sr", 0.354, 0.4086, 0.084], ["Si", 0.1951, 0.1533, 0.9357], ["Si", 0.7179, 0.6445, 0.3869], ["Sr", 0.6955, 0.9857, 0.9533], ["O", 0.7319, 0.9229, 0.6029], ["O", 0.0442, 0.375, 0.2357], ["O", 0.462, 0.3617, 0.4746], ["O", 0.597, 0.6409, 0.7132], ["O", 0.6307, 0.7306, 0.4345], ["O", 0.866, 0.903, 0.8732], ["Sr", 0.2624, 0.8352, 0.5833], ["Si", 0.8913, 0.0223, 0.2117], ["O", 0.8301, 0.4318, 0.0764], ["Si", 0.4585, 0.2957, 0.5944], ["Sr", 0.6453, 0.2856, 0.8371], ["Sr", 0.4614, 0.8291, 0.3576], ["Sr", 0.1309, 0.134, 0.6514], ["Sr", 0.5142, 0.5591, 0.543], ["Sr", 0.9284, 0.3024, 0.7463], ["O", 0.4729, 0.3251, 0.9458], ["O", 0.392, 0.6972, 0.5017]]}, "run_times": ["r²SCAN and HSE06 on the channel's crystal in our DFT code (8 atoms): 8 s on 16 vCPUs (Intel Xeon).", "melt and quench of the insulator on the channel with PET-MAD, 10 runs (279 atoms): 828 to 8,291 s each on 16 vCPUs (AMD EPYC, Intel Xeon).", "r²SCAN relaxation of the stack in our DFT code, 10 runs (375 atoms): 219 to 902 s each on 16 vCPUs (AMD EPYC, Intel Xeon).", "melt, quench and vibrations of the glass with PET-MAD, on its energy's gradient, 6 runs (99 atoms): 2,998 to 3,094 s each on 4 vCPUs (AMD EPYC).", "r²SCAN relaxation of the glass in our DFT code, 6 runs (99 atoms): 210 to 465 s each on 16 vCPUs (AMD EPYC, Intel Xeon).", "levels of the glass in our DFT code, once with HSE06 and twice with dielectric-dependent PBE0, 6 runs (99 atoms): 215 to 635 s each on 16 vCPUs (AMD EPYC, Intel Xeon)."]}